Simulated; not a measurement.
{"formula": "BaPuF5", "space_group": "P4/mmm", "property": "orbital make-up of the electronic states", "method": {"name": "r²SCAN+U (U = 1 eV on Pu), with Löwdin's projections of the states", "program": "dft", "known_error": "We haven't tested it with a U on an f shell, and without a U another choice of orbitals often changes a share by 10 to 60% of itself, and typically moves a centre by 0.1 eV, or by 0.3 for an early metal's d and 0.7 for a metal's p."}, "notes": ["The DFT code projects the states on free atoms' orbitals, made orthogonal by Löwdin's method, and our own script averages over energy, so counts and shares are approximate.", "A shell's centre is the mean energy of the middle 80% of its filled states, over all its element's atoms, and its marks are the means around their 10% and 90% points. Its count includes its share of the bonds, so a formally empty shell has one too.", "What a shell has below the lowest energy that is counted, as in the 2s bands of N, O and F, is left out, so its count can be short.", "Energies are from the valence-band top, and states are counted down to −12 eV, or −17 for Ba 5p. A shell may have gaps between its marks, so its centre is a mean and needn't be a level. Weight in a distant band can pull a mark far out, and the centre too.", "The U lowers the filled states of the shell that it acts on and raises the empty ones, so these figures depend on its size.", "In reality the 5f states of Pu are much changed by spin–orbit coupling and by correlation, which are left out, so their figures are only a rough guide.", "The shares of the highest filled and the lowest empty state are means over any states that are degenerate with them. Those within 0.3 eV can differ, since a flatter band nearby can outweigh that state.", "The rest of the states lies in shells that aren't named, such as most elements' outer s, or in no orbital, as between the atoms. Most metals' empty p shells aren't projected on, so their neighbours' counts and shares take in part of that weight.", "The empty d shell of Ba is projected on for the shares, and not for the counts.", "The d shells of Ba and Pu are wide enough to take in part of the neighbours' states, so their weight in the filled states can be too high.", "These states are calculated without spin–orbit coupling, which would split Ba 5p.", "The remaining notes are on the crystal's structure and ground state.", "With spin–orbit coupling a gap in r²SCAN+U is usually too narrow, so it needn't be nearer the real one than the gap without.", "r²SCAN+U can choose the wrong magnetic order, or give one to a crystal that really has none."], "caution": "The crystal's structure or ground state is in some doubt; see the notes after the results.", "structure": {"cell": {"a": 4.015, "c": 6.576}, "sites": [["Ba", "1a", 0, 0, 0], ["Pu", "1d", 0.5, 0.5, 0.5], ["F", "1c", 0.5, 0.5, 0], ["F", "4i", 0, 0.5, 0.3029]], "relaxed_in": "r²SCAN+U (U = 1 eV on Pu)", "starting_structure": "a calculated one from the Alexandria database"}, "values": {"filled_shells": {"Ba 5p": {"electrons_per_atom": 5.9, "centre_eV": -12.17, "lower_mark_eV": -12.4, "upper_mark_eV": -11.0}, "Pu 6d": {"electrons_per_atom": 0.9, "centre_eV": -6.28, "lower_mark_eV": -6.7, "upper_mark_eV": -5.3}, "Pu 5f": {"electrons_per_atom": 5.2, "centre_eV": -0.63, "lower_mark_eV": -2.8, "upper_mark_eV": 0.0}, "F 2p": {"electrons_per_atom": 5.6, "centre_eV": -5.19, "lower_mark_eV": -6.5, "upper_mark_eV": -3.5}}, "shares_within_0.3_eV_of_the_valence_band_top_percent": {"Pu 5f": 95, "F 2p": 4, "the rest": 1}, "shares_within_0.3_eV_of_the_conduction_band_bottom_percent": {"Pu 5f": 96, "F 2p": 3, "the rest": 1}, "shares_of_the_highest_filled_state_percent": {"Pu 5f": 94, "F 2p": 4, "the rest": 1}, "shares_of_the_lowest_empty_state_percent": {"Pu 5f": 96, "F 2p": 2, "the rest": 1}}, "ground_state": {"method": "r²SCAN+U", "program": "dft", "energy_above_hull_meV_per_atom": 3, "magnetic_order": "antiferromagnetic"}, "notes_on_the_results": {"notes": ["The highest energy at which Ba 5p holds most of the states is −11.85 eV, and the next band begins 4.80 eV above that.", "The remaining notes are on the crystal's structure and ground state.", "The ground state's moments on plutonium are the spins alone, without the orbital moments that spin–orbit coupling brings. The real moments on plutonium, and their order, may be quite different, or they may vanish.", "An order of the f orbitals strains the crystal by up to 0.8% and shifts atoms by up to 0.06 Å, which is averaged out in the structure that is given.", "The electrons with a U may settle in several states, and this is the lowest that a search found in this cell."]}, "run_times": {"this_property": ["r²SCAN+U single point with density of states, 2 runs (14 atoms, 100 k-points, 900-point k-mesh for the density of states, spin-polarised): 1.7 to 2.4 min each on 16 vCPUs (Intel Xeon).", "Of these, the runs added for the analysis of the shells (methods run: r²SCAN+U) used 38 vCPU-minutes.", "Of these, the runs added for the analysis of the band edges (methods run: r²SCAN+U) used 27 vCPU-minutes.", "A calculation may also rest on runs that weren't added for it."]}}